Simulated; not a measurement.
{"formula": "Y2Pd2Sn", "space_group": "C2/c", "property": "optical response and colour of a metal", "method": {"name": "r²SCAN", "program": "dft", "known_error": "In our tests on 21 metals, its reflectance near 633 nm missed the measured one by 4 percentage points in the median, but by 19 to 28 in copper, TiN and AuAl₂, and in an earlier test by 38 in VN."}, "notes": ["The spectrum is that of independent particles, without local fields or spin–orbit coupling. The free electrons' damping isn't calculated, but taken as 0.1 eV. The transitions between bands are smeared by 0.1 eV, and their lifetimes, which would smooth peaks and dips, are left out.", "A reflectance is a flat surface's at normal incidence, and the colour is that of its mirror reflection in daylight. They and ε are means over polarisations. The film is free-standing and has that mean ε, and the sunlight is AM1.5G. The sphere is far smaller than the wavelength, and a value for a range is a mean over photon energy. The dip is the lowest clear local minimum from 390 to 750 nm, and its place is only rough.", "The lowest plasmon is taken as the first energy at which ε₁ rises through zero with an ε₂ under 2, or under 5 if that zero is sharp. The strongest peak of energy loss can lie far higher. Over 8 eV ε₁ often grazes zero, so the plasmon can be many eV wide, and another zero could have counted. Its energy hasn't been tested against measurement."], "caution": "The crystal's structure or ground state is in some doubt; see the notes after the results.", "values": {"unscreened_plasma_energy_of_free_electrons_eV": 2.23, "least_unscreened_plasma_energy_over_polarisations_eV": 1.86, "polarisation_of_plasmon_and_onset": "in the direction in which the crystal conducts best", "lowest_plasmon_eV": 12.48, "interband_onset_eV": null, "reflectance_percent": {"450 nm": 38, "550 nm": 54, "633 nm": 59, "650 nm": 59}, "permittivity_at_633_nm": {"ε1": -5.2, "ε2": 18}, "dip_in_reflectance": {"wavelength_nm": 400, "reflectance_percent": 35}, "interband_ε2": {"0.5 eV": 57, "0.75 eV": 44, "1 eV": 44, "1.25 eV": 36, "1.5 eV": 24, "2 eV": 17, "3 eV": 8.2, "5 eV": 7.7}, "plasmonic_quality_−ε1/ε2_at_633_nm": 0.29, "colour_CIELAB": {"L*": 78, "a*": 1, "b*": 16, "C*": 16}, "sunlight_absorbed_by_an_opaque_piece_percent": 44, "daylight_through_a_10_nm_film_percent": 34, "width_of_hyperbolic_range_eV": 0.0, "absorption_of_a_small_sphere_in_water_um2_per_um3": {"400 to 700 nm": 22, "700 to 1350 nm": 5.0}, "mean_interband_ε2_from_800_to_2500_nm": 40}, "structure": {"cell": {"a": 10.071, "b": 5.511, "c": 8.205, "beta": 106.09}, "sites": [["Y", "8f", 0.1521, 0.1606, 0.1509], ["Pd", "8f", 0.1325, 0.3637, 0.496], ["Sn", "4e", 0, 0.6951, 0.25]], "relaxed_in": "r²SCAN", "starting_structure": "a calculated one from the Alexandria database"}, "ground_state": {"method": "r²SCAN", "program": "dft", "energy_above_hull_meV_per_atom": 23, "magnetic_order": "none"}, "notes_on_the_results": {"notes": ["The free electrons' plasma energy is 2.23 eV (2.7 nearly perpendicular to the ab plane, 2.0 along b and 1.9 at 7° from a). The plasmon is given for light polarised in the direction in which the crystal conducts best. That polarisation's ε₁ first rises through zero at 0.53 eV, but with an ε₂ of 60 that is too damped to count as a plasmon. The lowest zero that is sharp, or has little loss, is the plasmon at 12.48 eV.", "Up to 8 eV, the mean ε₂ of the transitions between bands has a local peak of 12 at 3.8 eV. For light polarised in the direction in which the crystal conducts best, the ε₂ of the transitions between bands is already over 1 at 0.3 eV, the lowest energy that is looked at, so no onset is given. A clear window, in which it stays under 1 just above the plasmon, is looked for only where the plasmon lies under 5 eV.", "At 633 nm, depending on the polarisation, the reflectance runs from 56 to 61%, a contrast of 5 points.", "Between 0.5 and 5 eV, a small sphere of it in water absorbs with its most prominent peak at 2.52 eV, where its cross-section for each volume is 28 μm² per μm³ and ε is −2.4 + 8.4i for the polarisation that absorbs most. By 5 eV that cross-section has risen further, to 65. The sphere's plasmon needs ε₁ near −3.5 and a small ε₂.", "From 3.58 eV to 4.41 eV, ε₁ is negative for one polarisation and positive for another, and that is the widest of several such stretches. But to count as hyperbolic it has to be larger in size than ε₂ in both, and no such range is 0.05 eV wide. Within that stretch it comes nearest at 4.24 eV, where ε is −1.1 + 8.5i at 9° from a and 1.5 + 12i nearly perpendicular to the ab plane.", "The remaining notes are on the crystal's structure and ground state.", "The crystal lies 23 meV per atom above another structure of this formula, one built by analogy with a form of Ce₂Pd₂Sn, in space group P4/mbm."]}, "run_times": {"this_property": ["r²SCAN single point with independent-particle optics (10 atoms, 300 k-points, 150-point k-mesh for the optics, 177 bands, k·p interpolation between the k-points): 99 s on 16 vCPUs (Intel Xeon)."]}}